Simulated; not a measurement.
{"formula": "Sr2Al6O11", "space_group": "Pnnm", "property": "point defect", "of": {"defect": "interstitial Al"}, "method": {"name": "r²SCAN supercell at one k-point, searched from several starting structures in PBEsol, corrected for its size, and set against HSE06's band edges", "program": "VASP 6.6.1, with our DFT code for the band edges and the permittivity, and pydefect 0.10.1 for the correction"}, "notes": ["Charges from +3 to −1 were calculated, in a supercell of 152 atoms whose images lie 9.7 Å apart. There, at one mean-value k-point, away from Γ, VASP relaxed 50 defect structures with PBEsol, and then, with r²SCAN, the best at each charge that the defect held. A relaxation stops, often at its first step in the second functional, once it is predicted to gain under 4 meV more in the first or 8 meV in the second, and that gain is counted. One that runs out of steps may have up to 50 meV left. The size correction (after Kumagai and Oba) uses a static permittivity of 9.9 to 11.2 by axis.", "Each charge's spin was chosen at a k-point that splits degenerate levels, and in PBEsol unless another came close there, so a higher one may be the true one. Only its likeliest places were calculated, so a lower one may have been missed. Only the nearest neighbours are listed, so longer bonds may be left out.", "The remaining notes are on the crystal's structure and ground state.", "The gap in r²SCAN is typically 20 to 30% too narrow, by our tests."], "caution": "Some of these results are doubtful; see the notes after them.", "structure": {"cell": {"a": 4.883, "b": 21.936, "c": 8.404}, "sites": [["Sr", "4g", 0.0392, 0.1545, 0], ["Sr", "4g", 0.3818, 0.6386, 0], ["Al", "2a", 0, 0, 0], ["Al", "2c", 0, 0.5, 0], ["Al", "4e", 0, 0, 0.3331], ["Al", "8h", 0.0085, 0.4256, 0.321], ["Al", "8h", 0.1191, 0.286, 0.2054], ["O", "4g", 0.062, 0.2966, 0], ["O", "4g", 0.3294, 0.4551, 0], ["O", "4g", 0.3267, 0.0558, 0], ["O", "8h", 0.0033, 0.6537, 0.3187], ["O", "8h", 0.0246, 0.7843, 0.2629], ["O", "8h", 0.1504, 0.9513, 0.163], ["O", "8h", 0.1773, 0.5482, 0.1583]], "relaxed_in": "r²SCAN", "starting_structure": "a measured one from the Crystallography Open Database"}, "values": {"stable_charges": null, "transition_levels": null, "formation_energy_with_fermi_level_at_valence_band_top_eV": null, "formation_energy_with_fermi_level_in_mid_gap_eV": null}, "ground_state": {"method": "r²SCAN", "program": "our DFT code", "energy_above_hull_meV_per_atom": 0, "magnetic_order": "none"}, "notes_on_the_results": {"notes": ["The band edges are HSE06's, by our DFT code, 5.9 eV apart. Aligned by the mean electrostatic potential, HSE06's valence-band top lies 0.83 eV below r²SCAN's, and its conduction-band bottom 0.16 eV above r²SCAN's, whose gap is 4.95 eV with the supercell's settings. Unless it is said below, a deep level stays put while those edges move, so its depth changes by that edge's shift.", "The defect's levels aren't settled, since at a charge of −1 a run didn't finish or didn't settle.", "The study goes on without counting those runs of the defect, so none of the numbers below is settled. As the Fermi level rises through the gap, the defect's charge goes from +3 to +1, then 0, then −1. (+3/+1) lies 4.28 eV above the valence-band top and 1.65 eV below the conduction-band bottom. It takes more than one electron at once (negative U), and there the charge +2 lies 0.51 eV higher. (+1/0) lies 5.01 eV above the valence-band top and 0.93 eV below the conduction-band bottom. (0/−1) lies 5.62 eV above the valence-band top and 0.31 eV below the conduction-band bottom.", "At a charge of +3, it has 4 O at 1.71 to 1.88 Å, and one Al atom has moved 1.7 Å away from it. At a charge of +1, it has 3 O at 1.78 to 1.92 Å, and one O atom has moved 0.7 Å away from it. At a charge of 0, with one unpaired electron and 51% of the atoms' spin on one Al and one Sr, it has 2 O at 1.93 Å. At a charge of −1, it has 1 O at 1.82 Å.", "Formation energy, not settled: −0.28 eV with the Fermi level in mid-gap (−9.18 eV at the valence-band top and 4.08 eV at the conduction-band bottom), under the conditions of growth that favour the defect most, with a chemical potential, counted from the element at 0 K, of −0.03 eV for Al, in equilibrium with solid Sr₄Al₁₄O₂₅ from the Materials Project and solid SrAl₄ from the Materials Project. Under the conditions that favour it least, it costs 6.71 eV more. Where the energy is below zero, the defect would form until it had moved the Fermi level.", "At a charge of 0 the defect can capture a hole from the valence-band top, which frees 5.01 eV. Its luminescence isn't settled, since its levels aren't, so these numbers are only for information. The atoms then rearrange, by 27.4 amu^½ Å in mass-weighted distance, and give 1.39 eV to phonons, so the emission peaks at 3.62 eV. Of that relaxation, 0.21 eV is the correction for the cell's size, mostly for the ions' polarisation beyond it. The motion and its forces are only those within the cell. An atom moves by 1.5 Å or more, so that distance is too long if a like site lies nearer. By the forces that set off that motion, the phonons' mean energy is 57 meV, and so the Huang–Rhys factor is 24. That makes the band 0.66 eV wide at half its height in the cold, and 0.74 eV at 300 K. The two states' parabolas cross 2.4 eV up, which is the classical barrier to capture without light. Any error in HSE06's gap passes into these energies.", "At a charge of +3 and −1 at least one starting structure didn't settle, or rearranged the whole cell, and is left out."], "on_the_method": {"known_error": "This sort of defect wasn't checked systematically, but donors' levels deeper than 0.1 eV were 0.4 eV from measured ones on average, and anion vacancies' 0.6 eV; formation energies were 0.5 eV off for Schottky and Frenkel pairs, nearly all in halides, and a like calculation of neutral oxygen vacancies was 0.8 eV off."}}, "run_times": {"this_property": ["Our DFT code, r²SCAN single point (76 atoms, 12 k-points): 35 s on 4 vCPUs (Intel Xeon 6975P-C).", "Our DFT code, HSE06 single point with band energies (76 atoms, 8 k-points, bands at 4 k-points): 5.3 min on 32 vCPUs (AMD EPYC).", "Our DFT code, r²SCAN single point with band energies (76 atoms, 24 k-points, bands at 4 k-points): 20 s on 16 vCPUs (AMD EPYC).", "Our DFT code, r²SCAN DFPT Γ-point phonons, permittivity and Born charges with their ground state (76 atoms, 12 k-points, further k-points of its own for the field's response): 8.7 min on 16 vCPUs (AMD EPYC).", "pydefect, finite-size charge corrections, 45 runs: 2 to 4 s each on 4 vCPUs (Intel Xeon), summing to 1.9 min.", "Its runs, timed or not, include those on the perfect crystal, and any on an element, but not those behind its hull of competing phases."]}}